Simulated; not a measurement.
{"formula": "BaAg2F6", "space_group": "C2/c", "property": "relaxed structure and formation energy", "method": {"name": "r²SCAN", "program": "dft", "known_error": "On oxides and halides in our tests, it missed measured formation enthalpies by 0.07 eV per atom and volumes by 1% on average. Its competing phases and elements may have used any of our builds. Put on one zero, their energies agreed within 0.13 meV per atom in nine of ten, but about one magnetic run in fifty ended in another state."}, "notes": ["The hull is built from a list of measured and predicted phases of these elements, in the same method. Most of those were relaxed by a learned potential and then loosely by DFT, which in a few left the potential's cell as it was.", "In our tests the cohesive energies of 22 transition metals missed by 0.4 eV per atom on average, and a compound carries its elements' errors in proportion.", "A label such as F1 counts that element's sites, in the structure's order.", "The formation energy is relative to fcc Ag, bcc Ba and F₂ molecules.", "Our list of phases has no other structure of this formula, so none was compared.", "r²SCAN can choose the wrong magnetic order, or give one to a crystal that really has none."], "caution": "Some of these results are doubtful; see the notes after them.", "structure": {"cell": {"a": 13.022, "b": 8.382, "c": 6.137, "beta": 98.61}, "sites": [["Ag", "8f", 0.2295, 0.1507, 0.2666], ["Ba", "4e", 0, 0.7999, 0.25], ["F", "8f", 0.0983, 0.0521, 0.0907], ["F", "8f", 0.148, 0.2557, 0.5079], ["F", "8f", 0.1689, 0.3824, 0.9582]], "relaxed_in": "r²SCAN", "before_relaxation": {"source": "a calculated one from the Alexandria database", "space_group": "C2/c", "cell": {"a": 13.073, "b": 8.869, "c": 6.367, "beta": 99.9}, "sites": [["Ag", "8f", 0.2311, 0.1604, 0.2737], ["Ba", "4e", 0, 0.8142, 0.25], ["F", "8f", 0.1018, 0.0528, 0.097], ["F", "8f", 0.1408, 0.2534, 0.5009], ["F", "8f", 0.1638, 0.3695, 0.937]]}}, "values": {"formation_energy_eV_per_atom": -2.202, "energy_above_hull_meV_per_atom": 83, "cohesive_energy_eV_per_atom": 3.65, "band_gap_eV": 1.3, "gap_is_direct": false, "least_direct_gap_eV": 1.35, "density_g_per_cm3": 4.68, "volume_Å3_per_atom": 18.4, "magnetic_order": "antiferromagnetic", "kind_of_order_is_decided_in_this_method": true, "net_moment_μB_per_formula_unit": 0.0, "dimensions_of_bonding": 3, "is_polar": false, "nearest_neighbours_Å": {"Ag–F": 2.05, "Ba–F": 2.6}, "neighbours": {"Ag": "5 F (4 at 2.05 to 2.14 and 1 at 2.74 Å) [1 more F at 3.00 Å]", "Ba": "8 F at 2.60 to 2.82 Å", "F1": "1 Ag at 2.05 Å and 2 Ba at 2.60 and 2.73 Å", "F2": "2 Ag at 2.10 and 2.14 Å (102° apart) and 1 Ba at 2.65 Å", "F3": "2 Ag at 2.07 and 2.74 Å and 1 Ba at 2.82 Å"}, "shortest_distances_of_other_pairs_Å": {"Ag–Ag": 3.29, "Ag–Ba": 3.75}, "lowest_mixture_of_other_formulas": [{"formula": "BaAgF4", "space_group": "I4/mcm", "share_of_atoms": 0.667, "formation_energy_eV_per_atom": -2.764, "structure_is_from": "OQMD"}, {"formula": "AgF2", "space_group": "Pbca", "share_of_atoms": 0.333, "formation_energy_eV_per_atom": -1.328, "structure_is_from": "the Materials Project"}], "energy_above_that_mixture_meV_per_atom": 83}, "notes_on_the_results": {"notes": ["DFT reaches this structure both by itself and after a learned potential has taken the relaxation's first steps. No distortion of lower symmetry was looked for, except any that an order of spins or orbitals brings, so the crystal may be unstable against one.", "Through its 5 F, Ag shares edges with 2 Ag and 2 Ba, and corners with 2 Ba. Through its 8 F, Ba shares edges with 4 Ag and 2 Ba, and corners with 4 Ag.", "The band gap is indirect, from Γ to a point near k = (0.85, 0.02, −0.41). The least direct gap lies at Γ. Here k is in the reciprocal axes of the conventional cell.", "Without a U, the gap in r²SCAN of a compound with moments on an open d shell can be several times too narrow."]}, "run_times": {"relaxation_and_ground_state": ["The learned potential PET-MAD, first guess at the structure, which DFT may not use (18 atoms): 10 s on 4 vCPUs (AMD EPYC).", "r²SCAN single point, 6 runs (18 atoms): from 12 s (36 k-points, light settings) to 30 s (36 k-points, spin-polarised, light settings) on 4 vCPUs (AMD EPYC), summing to 2.3 min.", "r²SCAN single point, 15 runs (spin-polarised): from 8 s (18 atoms, 48 k-points, light settings) to 37 s (18 atoms, 120 k-points) on 16 vCPUs (AMD EPYC), summing to 4.0 min.", "r²SCAN relaxation, 3 runs (18 atoms, spin-polarised): from 15 s (30 k-points, 6 steps) to 27 s (30 k-points, 8 steps) on 16 vCPUs (AMD EPYC), summing to 64 s.", "r²SCAN single point with band energies, 3 runs (18 atoms, 120 k-points, spin-polarised): from 29 s (bands at 15 k-points) to 61 s (bands at 91 k-points) on 16 vCPUs (AMD EPYC), summing to 2.2 min.", "Together these used 2.1 vCPU-hours."]}}